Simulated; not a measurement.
{"formula": "Li2CO3", "space_group": "C2/c", "property": "dielectric response", "method": {"name": "r²SCAN perturbation theory, at 0 K", "program": "dft", "known_error": "In our tests against measurements, in r²SCAN, electronic permittivities of main-group and closed-shell compounds were typically 4% too high (65 crystals), and static ones under 20 were 4% off (85, mostly measured at room temperature)."}, "notes": ["The indices and the reflectance, at normal incidence, hold well below the gap and above the vibrations, and the polarisability is by Clausius and Mossotti's relation. A single permittivity is a mean over directions, and the single index and the reflectance follow from the mean electronic permittivity. The principal indices are listed lowest first, and the birefringence is their spread.", "Tensors have x along a and y in the plane of a and b, and a Born tensor is that of the atom at its site's listed position, with a row for each direction of the field. An element's sites are numbered in the structure's order.", "The listed frequencies are harmonic, at Γ and transverse, with each degenerate set given once. Stability away from Γ wasn't calculated.", "The remaining notes are on the crystal's structure and ground state.", "The gap in r²SCAN is typically 20 to 30% too narrow, by our tests."], "caution": "The crystal's structure or ground state is in some doubt; see the notes after the results.", "structure": {"cell": {"a": 8.313, "b": 4.971, "c": 6.127, "beta": 114.12}, "sites": [["Li", "8f", 0.1971, 0.0523, 0.3368], ["C", "4e", 0, 0.5659, 0.25], ["O", "4e", 0, 0.8219, 0.25], ["O", "8f", 0.1467, 0.4352, 0.3135]], "relaxed_in": "r²SCAN", "starting_structure": "a measured one from the Crystallography Open Database"}, "values": {"static_permittivity": 5.25, "electronic_permittivity": 2.34, "ionic_permittivity": 2.91, "refractive_index": 1.53, "principal_refractive_indices": [1.433, 1.574, 1.575], "birefringence": 0.142, "reflectance_below_the_gap": 0.044, "electronic_polarisability_Å3_per_formula_unit": 4.25, "static_permittivity_tensor": [[4.95, 0, 0.15], [0, 4.82, 0], [0.15, 0, 5.97]], "electronic_permittivity_tensor": [[2.43, 0, 0.13], [0, 2.48, 0], [0.13, 0, 2.1]], "born_charges_e": [{"site": "Li", "mean": 1.05, "tensor": [[1.08, -0.09, 0.07], [0.08, 1.08, -0.04], [0.04, -0.02, 1.0]]}, {"site": "C", "mean": 2.07, "tensor": [[2.67, 0, 0.72], [0, 2.84, 0], [0.72, 0, 0.7]]}, {"site": "O1", "mean": -1.37, "tensor": [[-1.09, 0, -0.13], [0, -2.27, 0], [-0.13, 0, -0.74]]}, {"site": "O2", "mean": -1.41, "tensor": [[-1.87, 0.52, -0.36], [0.53, -1.37, 0.21], [-0.33, 0.19, -0.98]]}], "infrared_active_frequencies_cm-1": [138, 271, 281, 359, 411, 429, 450, 495, 507, 712, 744, 849, 1096, 1423, 1489], "permittivity_that_each_adds": [0.57, 0.07, 0.02, 0.65, 0.16, 0.26, 0.19, 0.26, 0.39, 0.0, 0.0, 0.03, 0.0, 0.16, 0.15], "other_optical_frequencies_cm-1": [97, 130, 162, 199, 225, 288, 333, 399, 444, 459, 515, 533, 712, 750, 884, 1099, 1417, 1475], "highest_polar_longitudinal_frequency_cm-1": 1624}, "measured": ["The measured refractive index is 1.567, for visible light polarised along b, on a natural crystal (quoted by the Handbook of Mineralogy). In this crystal's measurements, a, b and c should be those of about 8.35, 4.97 and 6.19 Å. They haven't been renamed to suit the calculated cell, which may name its axes otherwise, as may the papers.", "An index that is measured with visible or near-infrared light lies above its long-wavelength limit, and the more so the nearer the light is to the gap.", "Measured: highest zone-centre phonon 1468 cm⁻¹ (powder, ATR infrared spectroscopy).", "Measured: refractive index 1.43 (monoclinic, at 589 nm, lower of two listed values).", "Measured: static permittivity 4.9 (291 K, at 0.2 MHz).", "Measured: static permittivity 4.9 (291 K, at 200 kHz)."], "ground_state": {"method": "r²SCAN", "program": "dft", "energy_above_hull_meV_per_atom": 0, "magnetic_order": "none"}, "notes_on_the_results": {"notes": ["Of the 2.91 that the ions add to the mean permittivity, 0.65 comes from the vibration at 359 cm⁻¹ (kinetic energy 68% Li and 29% O), 0.57 from that at 138 cm⁻¹ (87% O and 12% Li) and 0.39 from that at 507 cm⁻¹ (83% Li and 15% O). The polar vibrations' mean frequency, weighted by what each adds and taken over inverse squares, is 263 cm⁻¹.", "The lowest optical vibration's kinetic energy is 80% O and 12% C, and the highest one's 73% C and 27% O.", "The structure's symmetry forbids piezoelectricity.", "The remaining notes are on the crystal's structure and ground state.", "Learned potentials relaxed some other structures of this formula and put them higher, and DFT didn't calculate them, so one may still be lower."]}, "run_times": {"this_property": ["r²SCAN DFPT Γ-point phonons, permittivity and Born charges with their ground state (12 atoms, 72 k-points, further k-points of its own for the field's response): 9 s on 16 vCPUs (AMD EPYC)."]}}